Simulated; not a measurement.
{"formula": "BiScS3", "space_group": "P2_1/m", "property": "relaxed structure and formation energy", "method": {"name": "r²SCAN+rVV10", "program": "dft", "known_error": "On compounds with a large volume per atom in our tests, it missed measured formation enthalpies by 0.06 eV per atom and volumes by 1.7% on average. Its competing phases and elements may have used any of our builds. Put on one zero, their energies agreed within 0.13 meV per atom in nine of ten, but about one magnetic run in fifty ended in another state."}, "notes": ["A learned potential took the relaxation's first steps, and DFT finished it. No distortion of lower symmetry was looked for, except any that an order of spins or orbitals brings, so the crystal may be unstable against one.", "The values with spin–orbit coupling rest on a further run, with no atom moved. All the others leave it out. In our tests on four compounds of Pb, formation energies lay 0.12 eV per atom below measured enthalpies on average without the coupling, and 0.03 below with it.", "The hull is built from a list of measured and predicted phases of these elements, in the same method. Most of those were relaxed by a learned potential and then loosely by DFT, which in a few left the potential's cell as it was.", "In our tests the cohesive energies of 22 transition metals missed by 0.4 eV per atom on average, and a compound carries its elements' errors in proportion.", "Without spin–orbit coupling, which lowers free atoms of Tl, Pb, Bi and Po, the cohesive energy is too high.", "A label such as S1 counts that element's sites, in the structure's order.", "Our list of phases has no other structure of this formula, so none was compared.", "Without spin–orbit coupling, the gap in r²SCAN+rVV10 of a compound of Pb, Bi or Po can be far wider than the real one, as it is in PbTe and Bi₂Te₃.", "With spin–orbit coupling a gap in r²SCAN+rVV10 is usually too narrow, so it needn't be nearer the real one than the gap without."], "values": {"formation_energy_eV_per_atom": -1.284, "energy_above_hull_meV_per_atom": 50, "cohesive_energy_eV_per_atom": 4.48, "band_gap_eV": 1.34, "gap_is_direct": false, "least_direct_gap_eV": 1.58, "density_g_per_cm3": 4.63, "volume_Å3_per_atom": 25.1, "magnetic_order": "none", "formation_energy_with_spin_orbit_eV_per_atom": -1.221, "band_gap_with_spin_orbit_eV": 1.05, "least_direct_gap_with_spin_orbit_eV": 1.34, "dimensions_of_bonding": 3, "is_polar": false, "nearest_neighbours_Å": {"Sc–S": 2.53, "Bi–S": 2.64}, "neighbours": {"Bi": "6 S at 2.64 to 3.08 Å [BiS₆ octahedron, uneven bonds, angles 75 to 103°]", "Sc": "6 S at 2.53 to 2.64 Å [ScS₆ octahedron, angles 85 to 98°]", "S1": "3 Sc (2 at 2.55 and 1 at 2.63 Å) and 1 Bi at 2.82 Å", "S2": "3 Bi (2 at 2.64 and 1 at 2.87 Å)", "S3": "3 Sc (1 at 2.53 and 2 at 2.64 Å) and 2 Bi at 3.08 Å"}, "shortest_distances_of_other_pairs_Å": {"Sc–Sc": 3.67, "Bi–Sc": 3.68, "Bi–Bi": 3.83}, "lowest_mixture_of_other_formulas": [{"formula": "Bi2S3", "space_group": "Pnma", "share_of_atoms": 0.5, "formation_energy_eV_per_atom": -0.454, "structure_is_from": "the Materials Project"}, {"formula": "Sc2S3", "space_group": "Fddd", "share_of_atoms": 0.5, "formation_energy_eV_per_atom": -2.215, "structure_is_from": "the Materials Project"}], "energy_above_that_mixture_meV_per_atom": 50}, "structure": {"cell": {"a": 6.365, "b": 3.831, "c": 10.6, "beta": 103.85}, "sites": [["Bi", "2e", 0.1316, 0.25, 0.1599], ["Sc", "2e", 0.2622, 0.25, 0.5174], ["S", "2e", 0.5184, 0.25, 0.3557], ["S", "2e", 0.7262, 0.25, 0.9698], ["S", "2e", 0.9536, 0.25, 0.6301]], "relaxed_in": "r²SCAN+rVV10", "before_relaxation": {"source": "a calculated one from the Alexandria database", "space_group": "P2_1/m", "cell": {"a": 6.427, "b": 3.859, "c": 10.94, "beta": 105.7}, "sites": [["Bi", "2e", 0.1219, 0.25, 0.1636], ["Sc", "2e", 0.2614, 0.25, 0.516], ["S", "2e", 0.5108, 0.25, 0.3602], ["S", "2e", 0.7286, 0.25, 0.9566], ["S", "2e", 0.9602, 0.25, 0.6282]]}}, "notes_on_the_results": {"notes": ["Through its 6 S, Bi shares a face with 1 Sc, edges with 4 Bi, and corners with 6 Sc. Through its 6 S, Sc shares a face with 1 Bi, edges with 6 Sc, and corners with 6 Bi.", "The formation energy is relative to rhombohedral Bi, hcp Sc (ferromagnetic in r²SCAN+rVV10, unlike the real metal; the moments lower that metal by about 40 meV per Sc atom) and orthorhombic S₈.", "No moments survive from a start with parallel spins.", "The band gap is indirect, from a point near k = (0.21, 0, 0.32) to Γ. The least direct gap lies at Γ. Here k is in the reciprocal axes of the conventional cell."]}, "run_times": {"relaxation_and_ground_state": ["The learned potential PET-MAD, first guess at the structure, which DFT may not use (10 atoms): 14 s on 4 vCPUs (AMD EPYC).", "r²SCAN+rVV10 single point, 3 runs (10 atoms): from 7 s (24 k-points) to 16 s (150 k-points) on 4 vCPUs (AMD EPYC), summing to 35 s.", "r²SCAN+rVV10 relaxation (10 atoms, 36 k-points, 9 steps): 7 s on 16 vCPUs (AMD EPYC).", "r²SCAN+rVV10 single point with band energies (10 atoms, 36 k-points, bands at 101 k-points): 6 s on 16 vCPUs (AMD EPYC).", "r²SCAN+rVV10 single point with band energies, 2 runs (10 atoms, 36 k-points): 4 s (bands at 10 k-points) and 11 s (bands at 24 k-points) on 4 vCPUs (AMD EPYC).", "r²SCAN+rVV10+SOC single point with band energies, 2 runs (10 atoms, 24 k-points): 7 s (with a search for the band edges over many further k-points) and 9 s (bands at 13 k-points) on 16 vCPUs (AMD EPYC).", "Together these used 12 vCPU-minutes."]}}